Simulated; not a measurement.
{"formula": "NpSeF", "space_group": "P-6m2", "property": "band gap", "method": {"name": "HSE06, without phonons or spin–orbit coupling", "program": "dft", "known_error": "We have no test on such magnets, and in our tests on four magnetic dioxides of actinides HSE06 missed the measured gap by 0.3 eV on average."}, "notes": ["Whether the gap is direct is judged in the zone of the magnetic cell, which is 4 times as large as the crystal's primitive cell and folds its bands.", "HSE06 with spin–orbit coupling isn't set up here for magnets.", "Spin–orbit coupling, which is left out, splits a partly filled f shell, and may change this gap markedly.", "The remaining notes are on the crystal's structure and ground state.", "A partly filled 5f shell has several states in r²SCAN, and a calculation can end in one that is up to 0.1 eV per atom above the lowest, with another gap and another ranking of the magnetic orders.", "The ground state's moments on neptunium are the spins alone, without the orbital moments that spin–orbit coupling brings. The real moments on neptunium, and their order, may be quite different, or they may vanish.", "r²SCAN puts the filled 5f levels of neptunium too high and the empty ones too low, so the real gap may be much wider than r²SCAN's.", "The ground state's two gaps alone don't show whether spin–orbit coupling has inverted the bands.", "r²SCAN can choose the wrong magnetic order, or give one to a crystal that really has none."], "caution": "The crystal's structure or ground state is in some doubt; see the notes after the results.", "values": {"band_gap_eV": 1.42, "gap_type": "direct", "least_direct_gap_eV": 1.42, "band_gap_with_spin_orbit_eV": null}, "structure": {"cell": {"a": 4.148, "c": 4.093}, "sites": [["Np", "1a", 0, 0, 0], ["Se", "1d", "1/3", "2/3", 0.5], ["F", "1e", "2/3", "1/3", 0]], "relaxed_in": "r²SCAN", "starting_structure": "a calculated one from the Alexandria database"}, "ground_state": {"method": "r²SCAN", "program": "dft", "energy_above_hull_meV_per_atom": 0, "band_gap_eV": 0.55, "band_gap_with_spin_orbit_eV": 0.29, "magnetic_order": "antiferromagnetic"}, "notes_on_the_results": {"notes": ["The remaining notes are on the crystal's structure and ground state.", "In its magnetic order, a distortion shifts atoms by up to 0.03 Å, which is averaged out in the structure that is given."]}, "run_times": {"this_property": ["HSE06 single point with band energies, 2 runs (12 atoms, 45 k-points, bands at 8 k-points, spin-polarised): 12 to 20 min each on 16 vCPUs (Intel Xeon).", "PBEsol+U single point, 2 runs (12 atoms, 12 k-points, spin-polarised): 36 to 42 s each on 4 vCPUs (Intel Xeon).", "PBEsol+U search for the lowest filling of the orbitals (12 atoms, 12 k-points, spin-polarised, light settings): 3.5 min on 4 vCPUs (Intel Xeon).", "Together these used 8.9 vCPU-hours."]}}